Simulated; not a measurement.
{"formula": "Ni2Si", "space_group": "Pnma", "property": "phonon-limited electrical resistivity", "method": {"name": "Harmonic phonons and their coupling to the electrons by linear response in r²SCAN, without spin–orbit coupling, and then the Boltzmann equation, whose result our own script scales to the converged plasma energy", "program": "dft", "known_error": "In our tests it gave 0.35 to 1.6 times the measured resistivities of 37 compounds, and typically 0.85 times."}, "notes": ["The mesh of phonons stands for a supercell 11 Å wide. The electrons' smearing of 0.4 eV, with which the phonons were calculated, can hide a weak charge-density wave.", "The resistivity that is given without an axis is the inverse of the conductivity's mean over directions, the mean free path is a mean too, and the plasma energy a root mean square.", "In our tests on 20 superconductors, λ in r²SCAN was typically 1.5 times the value inferred from experiment."], "caution": "Some of these results are doubtful; see the notes after them.", "structure": {"cell": {"a": 4.935, "b": 3.698, "c": 7.006}, "sites": [["Ni", "4c", 0.042, 0.25, 0.2058], ["Ni", "4c", 0.1707, 0.25, 0.56], ["Si", "4c", 0.2102, 0.25, 0.8857]], "relaxed_in": "r²SCAN", "starting_structure": "a measured one from the Crystallography Open Database"}, "values": {"resistivity_300K_microohm_cm": 18, "resistivity_by_axis_300K_microohm_cm": {"a": 18, "b": 17, "c": 20}, "resistivity_rise_300K_percent_per_K": 0.38, "resistivity_77K_microohm_cm": 2.5, "resistivity_of_8nm_wire_along_best_of_three_axes_300K_microohm_cm": 29, "current_weighted_mean_free_path_300K_nm": 7.3, "drude_lifetime_300K_fs": 14, "electronic_thermal_conductivity_by_wiedemann_franz_300K_W_per_m_K": 40, "plasma_energy_eV": 4.4, "root_mean_square_fermi_speed_1e6_m_per_s": 0.39, "states_of_both_spins_at_fermi_level_per_eV_per_atom": 0.53, "electron_phonon_coupling_lambda": 0.32, "transport_electron_phonon_coupling": 0.34, "phonon_energy_below_which_half_of_the_transport_coupling_lies_meV": 19}, "measured": ["Measured: plasma energy 2.4 eV (optical).", "Measured: resistivity 25 μΩ cm (orthorhombic, approximate)."], "ground_state": {"method": "r²SCAN", "program": "dft", "energy_above_hull_meV_per_atom": 0, "magnetic_order": "none"}, "notes_on_the_results": {"notes": ["In μΩ cm, the resistivity is 1207 times the transport coupling, λ_tr, over the square of the plasma energy in eV, times 0.93 for how fully 300 K excites the phonons, and times 0.93 for the rest: the current favours the states that scatter least, and the bands change within kT of the Fermi level. The rise with temperature and the value at 77 K are by Ziman's formula, which at 77 K lay 10 to 80% above the full Boltzmann equation in our tests.", "The wire is a square one along a, the best of three directions at right angles, whose walls scatter every electron diffusely.", "The mean free path isn't scaled to the converged plasma energy, and its convergence with the mesh for the Fermi surface wasn't checked. With an eighth of the points on the mesh for the Fermi surface, the resistivity comes out within 1%, and the wire's differs by 5%. The full mesh's density of states is within 3% of the converged one. The phonons' own mesh wasn't refined. The phonons were calculated directly at only some of the wavevectors that would double the primitive cell, so an instability there could be missed. They are only interpolated at q = (0, 0, 0.5), q = (0, 0.5, 0), q = (0, 0.5, 0.5), q = (0.5, 0, 0.5), q = (0.5, 0.5, 0) and q = (0.5, 0.5, 0.5) in the reciprocal axes of the cell that is given.", "The Fermi level lies on a narrow peak, where the density of states is 30% above its mean over about 0.2 eV either way. The smeared phonons don't feel that peak, and scattering would wash it out, so λ may be too high."]}, "run_times": {"this_property": ["r²SCAN single point, 2 runs (12 atoms): 7 s (72 k-points) and 29 s (700 k-points) on 4 vCPUs (AMD EPYC).", "r²SCAN relaxation (12 atoms, 288 k-points, 2 steps): 9 s on 16 vCPUs (AMD EPYC).", "r²SCAN DFPT electron–phonon coupling with its ground state, Boltzmann resistivity and Eliashberg equations (12 atoms, 324 k-points, 12-point q-mesh, 6,144-point fine k- and q-mesh): 89 min on 60 vCPUs (AMD EPYC).", "Together these used 89 vCPU-hours."]}}